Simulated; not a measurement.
{"formula": "Ti4IrPd3", "space_group": "P4/mmm", "property": "magnetic ground state among collinear orders", "method": {"name": "r²SCAN", "program": "dft", "known_error": "On metals with no moment on V to Ni or in an f shell in our tests, it told rightly whether a magnet has a net moment or is an antiferromagnet in 4 of 7, gave moments to 7 of 18 that have no magnetic order, and made weak magnets' moments several times too large. Its competing phases and elements may have used any of our builds. Put on one zero, their energies agreed within 0.13 meV per atom in nine of ten, but about one magnetic run in fifty ended in another state."}, "notes": ["The moments are spins alone, and a site's is that within a sphere whose radius is about 0.4 of its atom's shortest bond.", "A label such as Ti1 counts that element's sites, in the structure's order.", "The values with spin–orbit coupling rest on a further run, with no atom moved and the spins started along c. All the others leave it out.", "r²SCAN can give a metal moments that are too large, or that the real one lacks, and can choose the wrong order."], "caution": "Some of these results are doubtful; see the notes after them.", "values": {"magnetic_order": "antiferromagnetic", "kind_of_order_is_decided_in_this_method": true, "net_moment_μB_per_formula_unit": 0.0, "site_moments_μB": {"Ti1": [0.42, -0.42], "Ti2": [0.66, -0.66]}, "with_spin_orbit": {"sizes_of_spin_moments_μB": {"Ti": {"from": 0.41, "to": 0.67}}}, "without_it_on_the_same_k_points": {"sizes_of_spin_moments_μB": {"Ti": {"from": 0.41, "to": 0.67}}}, "list_of_orders": [{"order": "the ground state's order (spins opposed in all of the Ti1–Ti1 pairs at 3.53 Å, all of the Ti2–Ti2 pairs at 3.80 Å and all of the Ti1–Ti2 pairs at 3.85 Å)", "energy_meV_per_magnetic_atom": -12.4}, {"order": "spins opposed in all of the Ti1–Ti1 pairs at 3.53 Å, all of the Ti2–Ti2 pairs at 3.80 Å and none of the Ti1–Ti2 pairs at 3.85 Å", "energy_meV_per_magnetic_atom": -10.7}, {"order": "spins opposed in all of the Ti1–Ti1 pairs at 3.53 Å, none of the Ti2–Ti2 pairs at 3.80 Å and all of the Ti1–Ti2 pairs at 3.85 Å", "energy_meV_per_magnetic_atom": -8.8}, {"order": "parallel spins", "energy_meV_per_magnetic_atom": 0}]}, "structure": {"cell": {"a": 2.862, "c": 14.987}, "sites": [["Ti", "2g", 0, 0, 0.1175], ["Ti", "2g", 0, 0, 0.3738], ["Ir", "1c", 0.5, 0.5, 0], ["Pd", "1d", 0.5, 0.5, 0.5], ["Pd", "2h", 0.5, 0.5, 0.2462]], "relaxed_in": "r²SCAN", "starting_structure": "a calculated one from the Alexandria database"}, "ground_state": {"method": "r²SCAN", "program": "dft", "energy_above_hull_meV_per_atom": 30}, "notes_on_the_results": {"notes": ["By their coarse meshes of k-points, the list's energies can be several meV off.", "Spins are parallel out to 2.86 Å, and opposed in all of the Ti1–Ti1 pairs at 3.52 Å and in all of the Ti2–Ti2 pairs at 3.78 Å. The spins form alternating (001) layers, 3.5 to 3.8 Å apart.", "This is the lowest state found from 27 collinear starts. The list's distances and energies, per Ti, are from rougher runs with fewer k-points, on the structure relaxed from parallel spins. With the two compared states relaxed and with the full k-points, this state lies 10.5 meV per Ti below parallel spins. The list leaves out further states, from −7.0 up."]}}